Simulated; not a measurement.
{"formula": "GdAlO3", "space_group": "Pnma", "property": "electronic permittivity and Born charges", "method": {"name": "HSE06 perturbation theory, with the ions held, on the structure from r²SCAN, in its magnetic order", "program": "dft", "known_error": "In our tests of HSE06 on 15 magnetic insulators, beside four in which it gave no value or didn't finish, the electronic permittivity was typically 6% from the measured one, and no crystal's mean error was much over 10%, except in two compounds of Eu, whose values were 20 and 51% too high."}, "notes": ["The indices and the reflectance, at normal incidence, hold well below the gap and above the vibrations, and the polarisability is by Clausius and Mossotti's relation. A single permittivity is a mean over directions, and the single index and the reflectance follow from the mean electronic permittivity. The principal indices are listed lowest first, and the birefringence is their spread.", "Tensors have x along a and y in the plane of a and b, and a Born tensor is that of the atom at its site's listed position, with a row for each direction of the field. An element's sites are numbered in the structure's order.", "The structure's stability wasn't tested in HSE06.", "The remaining notes are on the crystal's structure and ground state.", "The gap in r²SCAN is typically 20 to 30% too narrow, by our tests.", "r²SCAN can choose the wrong magnetic order, or give one to a crystal that really has none."], "structure": {"cell": {"a": 5.307, "b": 7.444, "c": 5.247}, "sites": [["Gd", "4c", 0.0397, 0.25, 0.491], ["Al", "4a", 0, 0, 0], ["O", "4c", 0.4849, 0.25, 0.5742], ["O", "8d", 0.2147, 0.5394, 0.7152]], "relaxed_in": "r²SCAN", "starting_structure": "a measured one from the Crystallography Open Database"}, "values": {"electronic_permittivity": 3.92, "refractive_index": 1.98, "principal_refractive_indices": [1.967, 1.98, 1.994], "birefringence": 0.028, "reflectance_below_the_gap": 0.108, "electronic_polarisability_Å3_per_formula_unit": 6.1, "electronic_permittivity_tensor": [[3.92, 0, 0], [0, 3.87, 0], [0, 0, 3.98]], "born_charges_e": [{"site": "Gd", "mean": 4.03, "tensor": [[4.02, 0, 0], [0, 3.9, 0], [0.18, 0, 4.18]]}, {"site": "Al", "mean": 2.99, "tensor": [[2.97, -0.08, 0.18], [0, 3.0, 0.2], [-0.02, -0.08, 2.99]]}, {"site": "O1", "mean": -2.34, "tensor": [[-2.22, 0, -0.15], [0, -2.36, 0], [-0.26, 0, -2.45]]}, {"site": "O2", "mean": -2.34, "tensor": [[-2.39, 0.04, 0.03], [0.07, -2.27, -0.09], [0.01, -0.11, -2.36]]}]}, "ground_state": {"method": "r²SCAN", "program": "dft", "energy_above_hull_meV_per_atom": 0, "magnetic_order": "antiferromagnetic"}, "run_times": {"this_property": ["HSE06 single point (20 atoms, 18 k-points, spin-polarised): 84 s on 16 vCPUs (Intel Xeon).", "HSE06 DFPT permittivity and Born charges with their ground state (20 atoms, 18 k-points, spin-polarised): 5.0 min on 16 vCPUs (AMD EPYC).", "Together these used 1.7 vCPU-hours."]}}